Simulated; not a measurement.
{"formula": "Ti8C3N2", "space_group": "C2/m", "property": "optical response and colour of a metal", "method": {"name": "r²SCAN", "program": "dft", "known_error": "In our tests on 21 metals, its reflectance near 633 nm missed the measured one by 4 percentage points in the median, but by 19 to 28 in copper, TiN and AuAl₂, and in an earlier test by 38 in VN."}, "notes": ["The spectrum is that of independent particles, without local fields or spin–orbit coupling. The free electrons' damping isn't calculated, but taken as 0.1 eV. The transitions between bands are smeared by 0.1 eV, and their lifetimes, which would smooth peaks and dips, are left out.", "A reflectance is a flat surface's at normal incidence, and the colour is that of its mirror reflection in daylight. They and ε are means over polarisations. The film is free-standing and has that mean ε, and the sunlight is AM1.5G. The sphere is far smaller than the wavelength, and a value for a range is a mean over photon energy.", "The lowest plasmon is taken as the first energy at which ε₁ rises through zero with an ε₂ under 2, or under 5 if that zero is sharp. The strongest peak of energy loss can lie far higher. Over 8 eV ε₁ often grazes zero, so the plasmon can be many eV wide, and another zero could have counted. Its energy hasn't been tested against measurement."], "structure": {"cell": {"a": 10.485, "b": 6.056, "c": 5.248, "beta": 110.13}, "sites": [["Ti", "4i", 0.1207, 0, 0.742], ["Ti", "4i", 0.375, 0, 0.2726], ["Ti", "8j", 0.125, 0.241, 0.2652], ["C", "2a", 0, 0, 0], ["C", "4h", 0, 0.2522, 0.5], ["N", "4i", 0.2515, 0, 0.5077]], "relaxed_in": "r²SCAN", "starting_structure": "a calculated one from the Alexandria database"}, "values": {"unscreened_plasma_energy_of_free_electrons_eV": 2.72, "least_unscreened_plasma_energy_over_polarisations_eV": 2.14, "polarisation_of_plasmon_and_onset": "in the direction in which the crystal conducts best", "lowest_plasmon_eV": 17.39, "interband_onset_eV": null, "reflectance_percent": {"450 nm": 42, "550 nm": 51, "633 nm": 53, "650 nm": 53}, "permittivity_at_633_nm": {"ε1": 1.0, "ε2": 21}, "interband_ε2": {"0.5 eV": 47, "0.75 eV": 37, "1 eV": 30, "1.25 eV": 25, "1.5 eV": 24, "2 eV": 20, "3 eV": 12, "5 eV": 9.2}, "colour_CIELAB": {"L*": 76, "a*": 1, "b*": 8, "C*": 8}, "sunlight_absorbed_by_an_opaque_piece_percent": 47, "daylight_through_a_10_nm_film_percent": 28, "width_of_hyperbolic_range_eV": 0.0, "absorption_of_a_small_sphere_in_water_um2_per_um3": {"400 to 700 nm": 17, "700 to 1350 nm": 5.4}, "mean_interband_ε2_from_800_to_2500_nm": 31}, "ground_state": {"method": "r²SCAN", "program": "dft", "energy_above_hull_meV_per_atom": 17, "magnetic_order": "none"}, "notes_on_the_results": {"notes": ["The free electrons' plasma energy is 2.72 eV (3.2 along a, 2.7 along b and 2.1 perpendicular to the ab plane). The plasmon is given for light polarised in the direction in which the crystal conducts best. That polarisation's ε₁ first rises through zero at 1.17 eV, but with an ε₂ of 22 that is too damped to count as a plasmon. The lowest zero that is sharp, or has little loss, is the plasmon at 17.39 eV.", "For light polarised in the direction in which the crystal conducts best, the ε₂ of the transitions between bands is already over 1 at 0.3 eV, the lowest energy that is looked at, so no onset is given. A clear window, in which it stays under 1 just above the plasmon, is looked for only where the plasmon lies under 5 eV.", "At 633 nm, depending on the polarisation, the reflectance runs from 52 to 55%, a contrast of 3 points.", "The absorption of a small sphere of it in water has no strong, clear peak between 0.5 and 5 eV, but rises to 49 μm² per μm³ by 5 eV. The sphere's plasmon needs ε₁ near −3.5 and a small ε₂.", "From 0.31 eV to 1.19 eV, ε₁ is negative for one polarisation and positive for another, and that is the widest of several such stretches. But to count as hyperbolic it has to be larger in size than ε₂ in both, and no such range is 0.05 eV wide. Within that stretch it comes nearest at 0.51 eV, where ε is −24 + 58i at 9° from a and 20 + 50i nearly perpendicular to the ab plane."]}, "run_times": {"this_property": ["r²SCAN single point with independent-particle optics (13 atoms, 432 k-points, 91 empty bands): 9.6 min on 16 vCPUs (AMD EPYC)."]}}